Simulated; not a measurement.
{"formula": "Y12Pd6Bi", "space_group": "Im-3", "property": "plasma frequency and Fermi velocity", "method": {"name": "r²SCAN", "program": "The DFT code and BoltzTraP2 26.3.1", "known_error": "In our tests on 28 metals, its plasma frequencies missed the measured ones by 13% in the median and were mostly too high, most of all in the magnets Fe and FeSn, at 1.7 and 2.6 times the measured."}, "notes": ["BoltzTraP2 interpolated the bands from 176 irreducible k-points. The sums over the Fermi surface are at 300 K, without spin–orbit coupling. The plasma frequency is Drude's, unscreened. All electrons are taken to have one mean free path λ, which isn't calculated. Correlations that make electrons heavier are left out."], "structure": {"cell": {"a": 10.02}, "sites": [["Y", "24g", 0, 0.1849, 0.3022], ["Pd", "12e", 0.1358, 0, 0.5], ["Bi", "2a", 0, 0, 0]], "relaxed_in": "r²SCAN", "starting_structure": "a calculated one from the Alexandria database"}, "values": {"plasma_frequency_eV": 1.58, "rms_fermi_velocity_1e5_m_per_s": 2.33, "resistivity_times_mean_free_path_1e-16_ohm_m2": 48.6}, "ground_state": {"method": "r²SCAN", "program": "dft", "energy_above_hull_meV_per_atom": 24, "magnetic_order": "none"}, "notes_on_the_results": {"notes": ["On their own k-mesh, these sums have 0.47 states per eV and atom at the Fermi level."]}, "run_times": {"this_property": ["r²SCAN single point with band energies, 7 runs (19 atoms, 5×5×5 k-mesh): from 13 s (bands at 35 k-points) to 1.9 min (bands at 320 k-points) on 16 vCPUs, summing to 6.3 min.", "BoltzTraP2, band interpolation and Boltzmann transport, 4 runs (19 atoms, 9 bands): from 3 s (18 irreducible k-points) to 4 s (176 irreducible k-points) on 4 vCPUs (AMD EPYC), summing to 13 s.", "Together these used 1.7 vCPU-hours."]}}